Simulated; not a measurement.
{"step": "HF* → F* + H*", "covered_by": "F*, 24 in the cell, or 17.7 a nm²", "face": "Mo₃Si(110)", "about": "Part of a network of reactions for the thermal atomic layer deposition of Mo3Si on itself. The slab was cut from the crystal at rev-vdW-DF2's lattice (a = 4.891 Å), and is 6.7 Å thick, with its lowest 44% of atoms held and Si outermost. In rev-vdW-DF2 it had the lowest surface energy of 15 endings of 5 low-index faces that aren't polar, each in its smallest cell, at chemical potentials midway between those of the film's equilibria with its two neighbouring solids. In rev-vdW-DF2's tests of this slab with Cl, CO and an adatom, a finer k-mesh than the energies' moved an energy of adsorption by up to 0.008 eV (0.5%), a wider cell (where the site was the same) by 0.005 eV (0.3%), and more held layers by 0.05 eV (3.1%), where the percentages are of those energies' mean size.", "method": "Plane-wave PAW DFT in our DFT code. rev-vdW-DF2 made the structures and vibrations, from starts that learned potentials proposed, and r²SCAN+rVV10, optB88-vdW and RPBE are single points on those structures. optB88-vdW is close kin to rev-vdW-DF2, so their agreement shows little. RPBE has no dispersion, so it binds large fragments too weakly, to the slab and to each other. A star marks what is adsorbed. Energies are electronic, with no zero-point energy unless they say so. PET-MAD ran with D3 dispersion. The slab is Mo48Si24, with its lowest 32 atoms held, in a cell of 1.35 nm² by 22.5 Å, with a dipole correction. Its k-mesh is 2×2 shifted for structures and 3×3 shifted for energies, which are extrapolated from a Gaussian smearing of 0.2 eV. Each energy had a search for lower electronic states. rev-vdW-DF2's also tested for a magnet, and the other methods have spin only where it found one. In a bond or a structure the slab's atoms are marked (s) and the layer's (l), and z is from the slab's highest atom under the layer alone. Atoms count as bonded within 1.22 times the sum of their covalent radii plus 0.1 Å, and hollows of different stacking aren't told apart. Wavenumbers are with the slab held still, so by the reduced mass the stretch of a bond to one of its atoms is too low, by up to about half where that atom is much the lighter. The layer is held still too, so the stretch of a heavy atom's bond to one of its light atoms can be several times too low. The layer's copies are spectators, and whatever the equation names is added to them. Every structure has that same count, which stay whole on the slab but are arranged anew, and its energy is taken against the layer alone, as its own search arranged it, which needn't be the lowest way. What is added can squeeze the spectators into the rest of a small cell, which can cost more than on a wide face at this coverage. Only a metal atom that is added, bare or in a complex, may bond to spectators, and not if one of its ligands is their like. Any other bond to one counts as another species, and so as another step. Whether such a layer would form, or last at a process's temperature, isn't tested here. Each reactant and product is at its lowest found, in a cell of its own with the whole layer.", "the_layer_alone_in_rev-vdW-DF2": {"copies_by_their_bonds": {"F to 1 Mo and 1 Si": 16, "F to 1 Si": 8}, "it_rebuilds_the_face": "It moves atoms of the slab by up to about 0.9 Å."}, "search": "The learned potential PET-MAD began 18 scans and 40 guesses with the bonds half made, tried tops in 80 further arrangements of the spectators, and refined the lowest. DFT tried 2 of its lowest paths, and a lower one may exist. Moves between sites, of the spectators too, are taken to be faster than the step.", "known_errors": ["Against 15 barriers of small molecules on Ru, Rh, Ir and NiAl, derived from measurements (three are those of functionals that match molecular beams, one of them RPBE), the mean absolute error was 0.41 eV (46% of the mean size) in rev-vdW-DF2, 0.50 (55%) in r²SCAN+rVV10, 0.35 (39%) in optB88-vdW and 0.16 (18%) in RPBE. On average rev-vdW-DF2 put the 7 from the gas 0.56 eV (77%) too low, the 5 splittings on the surface 0.29 eV (31%) too low and the 3 recombinations 0.28 eV (22%) too high. In rev-vdW-DF2, 29 differences between them of over 0.2 eV (0.87 on average) were 58% off, and 86% had the right sign. So rev-vdW-DF2 missed our pass mark (0.2 eV and 25%, with differences under 50% off and 85% right in sign). RPBE met it. Trends between faces are barely tested. No measured case had a halogen, a precursor or a large ligand, or was on Mo or a silicide.", "That check is of clean faces. Among spectators only two values were checked, water's binding among O on Ru and CO's barrier to burning among O on Rh (with 0.44 of a layer, against the measured 0.5), and the mean absolute error was 0.18 eV (20% of the mean size) in rev-vdW-DF2, 0.33 (37%) in r²SCAN+rVV10, 0.18 (21%) in optB88-vdW and 0.27 (30%) in RPBE. These are too few for a pass.", "A lower arrangement may exist. A fragment that is no step's reactant has seldom had such a start.", "Of 161 random states and tops on covered faces, a search twice as long from another seed found one lower by over 0.1 eV for 29 (18%), by 1.12 eV at most, and only a higher one for 25. It found one for 1 of the 2 that had none.", "In 14 random cases with no spin in the narrower cells, VASP's r²SCAN+rVV10 gave the saddles' heights over their two ends within 0.008 eV of this program's on average (1.0% of their mean size), and 0.04 eV at worst."], "outcome": "The top is a saddle that was converged on DFT's forces, with a negative curvature along its mode. DFT relaxations from its two sides gave the structures before and after it. Those could stop at 0.05 eV/Å, so either may be a shelf and no true minimum.", "top_above_the_reactants_eV": {"covered": {"rev-vdW-DF2": 1.98, "r²SCAN+rVV10": 1.95, "optB88-vdW": 1.97, "RPBE": 2.46, "range": "0.51 eV, 24% of their mean size (0.03 eV without RPBE)"}, "clean": {"rev-vdW-DF2": 0.36, "r²SCAN+rVV10": 0.4, "optB88-vdW": 0.35, "RPBE": 0.49}}, "top_above_the_free_molecule_eV": {"covered": {"rev-vdW-DF2": 1.81, "r²SCAN+rVV10": 1.73, "optB88-vdW": 1.76, "RPBE": 2.42, "range": "0.69 eV, 36% of their mean size (0.08 eV without RPBE)", "signs": "agree"}, "clean": {"rev-vdW-DF2": 0.12, "r²SCAN+rVV10": 0.09, "optB88-vdW": 0.1, "RPBE": 0.48}}, "top_above_the_products_eV": {"covered": {"rev-vdW-DF2": 1.64, "r²SCAN+rVV10": 1.8, "optB88-vdW": 1.81, "RPBE": 1.74, "range": "0.17 eV, 10% of their mean size (0.17 eV without RPBE)"}, "clean": {"rev-vdW-DF2": 1.41, "r²SCAN+rVV10": 1.48, "optB88-vdW": 1.41, "RPBE": 1.42}}, "reaction_energy_eV": {"covered": {"rev-vdW-DF2": 0.34, "r²SCAN+rVV10": 0.15, "optB88-vdW": 0.16, "RPBE": 0.71, "range": "0.56 eV, 165% of their mean size (0.19 eV without RPBE)", "signs": "agree"}, "clean": {"rev-vdW-DF2": -1.04, "r²SCAN+rVV10": -1.08, "optB88-vdW": -1.06, "RPBE": -0.93}}, "rise_of_the_top_from_the_clean_face_eV": {"rev-vdW-DF2": 1.69, "r²SCAN+rVV10": 1.64, "optB88-vdW": 1.67, "RPBE": 1.94, "range": "0.30 eV, 17% of their mean size (0.05 eV without RPBE)", "signs": "agree"}, "rates": {"about": "By transition-state theory, at kT/h over the highest in free energy of the top and the two sides, with no tunnelling, diffusion or count of equivalent paths. Where two fragments meet, a constant is per site, and is to be multiplied by both coverages. The adsorbate's atoms vibrate harmonically on a rigid slab, with imaginary modes and those under 50 cm⁻¹ raised to that, which understates the entropy of what is loosely bound. They leave out the layer's own vibrations and the entropy of its arrangements.", "°C": [200, 300, 400], "forward": {"rev-vdW-DF2_zero_point_change_to_the_top_eV": -0.09, "rev-vdW-DF2_prefactor_over_the_top_at_300_°C_per_s": "7.6e+10", "log10_rate_constant_per_s": {"rev-vdW-DF2": [-9.2, -5.8, -3.4], "r²SCAN+rVV10": [-8.9, -5.5, -3.1], "optB88-vdW": [-9.2, -5.7, -3.3], "RPBE": [-14.3, -10.0, -6.9], "range": [5.4, 4.5, 3.8], "range_without_RPBE": [0.3, 0.3, 0.3]}}, "backward": {"rev-vdW-DF2_zero_point_change_to_the_top_eV": -0.07, "rev-vdW-DF2_prefactor_over_the_top_at_300_°C_per_s": "1.3e+13", "log10_rate_constant_per_s": {"rev-vdW-DF2": [-3.6, -0.6, 1.5], "r²SCAN+rVV10": [-5.3, -2.1, 0.3], "optB88-vdW": [-5.4, -2.1, 0.2], "RPBE": [-4.7, -1.6, 0.7], "range": [1.8, 1.5, 1.3], "range_without_RPBE": [1.8, 1.5, 1.3]}}, "from_the_gas": {"about": "Of an ideal gas that is trapped at every collision, and then either leaves or takes this step, on 15 sites a nm². It assumes a free way to where the path begins, which may be a ready hole in the layer, so the real chance may be orders of magnitude lower.", "collisions_per_site_and_s_at_10_Pa": [18000.0, 16000.0, 15000.0], "log10_chance_per_collision_if_the_way_in_is_free": {"rev-vdW-DF2": [-21.7, -18.4, -16.1], "r²SCAN+rVV10": [-21.0, -17.8, -15.5], "optB88-vdW": [-21.3, -18.0, -15.8], "RPBE": [-28.3, -23.8, -20.7], "range": [7.3, 6.0, 5.2], "range_without_RPBE": [0.7, 0.6, 0.6]}}}, "in_rev-vdW-DF2": {"apart": {"HF*": "it lies clear of the slab", "F*": "F to 1 Mo and 1 Si", "H*": "H to 3 Mo"}, "along_the_path": {"before": {"eV_against_the_top_on_the_structures_mesh": -1.07, "parting_F1–H2_Å": 0.94, "bonded": "it lies clear of the slab"}, "top": {"eV_against_the_top_on_the_structures_mesh": 0.0, "parting_F1–H2_Å": 1.08, "bonded": "F to 1 Si"}, "after": {"eV_against_the_top_on_the_structures_mesh": -1.61, "parting_F1–H2_Å": 2.2, "bonded": "F to 1 Si; H to 1 Mo and 1 Si"}}, "at_the_top": {"bonds_to_the_slab_Å": {"F1–Si(s)": [1.9]}, "own_bonds_Å": {"F1–H2": 1.08}, "bader_charge_e": -0.31, "bader_charges_e": {"F1": -0.73, "H2": 0.43}, "work_function_eV": {"the_layer_alone": 6.38, "with_it": 6.3}, "wavenumbers_cm-1": "462i 263 306 562 598 1606", "to_the_nearest_spectators_Å": ["F1–F(l) 2.39", "H2–F(l) 2.40", "F1–F(l) 2.45"], "structure_Å": "F1 0.00 0.00 0.98; H2 -0.14 0.73 0.19; Si(s) -0.48 -1.22 -0.40; F(l) -1.91 -1.36 0.50; F(l) 0.35 3.07 0.39; F(l) -1.51 1.89 1.40"}}, "notes_on_the_results": {"doubts": ["HF*, with the layer, moves an atom of the slab by about 0.94 Å, so it doesn't simply lie on the face as that was cut.", "F*, with the layer, moves an atom of the slab by about 1.58 Å, so it doesn't simply lie on the face as that was cut.", "H*, with the layer, moves an atom of the slab by about 1.16 Å, so it doesn't simply lie on the face as that was cut.", "The top, with the layer, moves an atom of the slab by about 1.24 Å, so it doesn't simply lie on the face as that was cut."]}, "run_times": ["a search for a fragment's layers with the learned potential PET-MAD (104 atoms): 5,550 s on 16 vCPUs (AMD EPYC).", "anneals by molecular dynamics, and relaxations with a learned potential, and not DFT (96 atoms): 98 s on one shared H100.", "relaxations with a learned potential, and not DFT (96 atoms): 2 s on one shared H100.", "rev-vdW-DF2 relaxation of a slab in our DFT code, 5 runs (96 atoms): 118 to 146 s each on 16 vCPUs (AMD EPYC).", "rev-vdW-DF2 single point on a slab in our DFT code, with a search for lower electronic states, 3 runs (96 to 98 atoms): 34 to 448 s each on 16 vCPUs (AMD EPYC, Intel Xeon).", "a search for a fragment's poses with the learned potential PET-MAD (74 atoms): 252 s on 16 vCPUs (AMD EPYC).", "a search for a step's saddles with the learned potential PET-MAD, 2 runs (74 to 98 atoms): 915 to 3,224 s each on 16 vCPUs (AMD EPYC).", "a search for a fragment's poses among spectators with the learned potential PET-MAD (98 atoms): 1,139 s on 16 vCPUs (Intel Xeon).", "rev-vdW-DF2 search for a saddle and its ends in our DFT code, with the learned potential PET-MAD choosing the steps (98 atoms): 765 s on 16 vCPUs (AMD EPYC).", "r²SCAN+rVV10 single point on a slab in our DFT code, with a search for lower electronic states, 2 runs (96 to 98 atoms): 256 to 260 s each on 16 vCPUs (AMD EPYC, Intel Xeon).", "optB88-vdW single point on a slab in our DFT code, with a search for lower electronic states, 2 runs (96 to 98 atoms): 85 to 231 s each on 16 vCPUs (AMD EPYC, Intel Xeon).", "RPBE single point on a slab in our DFT code, with a search for lower electronic states, 2 runs (96 to 98 atoms): 71 to 77 s each on 16 vCPUs (AMD EPYC, Intel Xeon).", "rev-vdW-DF2 force constants of an adsorbate by finite differences in our DFT code (98 atoms): 211 s on 16 vCPUs (AMD EPYC)."]}